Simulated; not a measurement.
{"formula": "Ti2CrRu", "space_group": "P4/mmm", "property": "plasma frequency and Fermi velocity", "method": {"name": "r²SCAN", "program": "The DFT code and BoltzTraP2 26.3.1", "known_error": "In our tests on 28 metals, its plasma frequencies missed the measured ones by 13% in the median and were mostly too high, most of all in the magnets Fe and FeSn, at 1.7 and 2.6 times the measured."}, "notes": ["BoltzTraP2 interpolated the bands from 315 irreducible k-points. The sums over the Fermi surface are at 300 K, without spin–orbit coupling. The plasma frequency is Drude's, unscreened. All electrons are taken to have one mean free path λ, which isn't calculated. Correlations that make electrons heavier are left out.", "These are the figures of the magnetic order that is given, and can change much with that order.", "The remaining notes are on the crystal's structure and ground state.", "r²SCAN puts the magnetic metals Cr, Fe and Co too low in energy beside many of their compounds, so one that has been made can seem unstable, most of all where that element is among its competing phases.", "r²SCAN can give a metal moments that are too large, or that the real one lacks, and can choose the wrong order."], "values": {"plasma_frequency_eV": 4.93, "rms_fermi_velocity_1e5_m_per_s": 3.79, "resistivity_times_mean_free_path_1e-16_ohm_m2": 8.87, "lowest_plasma_frequency_eV": 4.75, "highest_plasma_frequency_eV": 5.26, "resistivity_times_mean_free_path_along_best_axis_1e-16_ohm_m2": 7.4, "resistivity_times_mean_free_path_along_worst_axis_1e-16_ohm_m2": 9.84, "spin_polarisation_of_current_percent": -30}, "structure": {"cell": {"a": 4.35, "c": 3.068}, "sites": [["Ti", "2e", 0, 0.5, 0.5], ["Cr", "1a", 0, 0, 0], ["Ru", "1c", 0.5, 0.5, 0]], "relaxed_in": "r²SCAN", "starting_structure": "a calculated one from the Alexandria database"}, "ground_state": {"method": "r²SCAN", "program": "dft", "energy_above_hull_meV_per_atom": 50, "magnetic_order": "ferromagnetic"}, "notes_on_the_results": {"notes": ["The plasma frequency is 4.75 eV in the ab plane and 5.26 along c, with a root mean square of 4.93.", "The resistivity times λ is 9.84 × 10⁻¹⁶ Ω m² in the ab plane and 7.40 along c, with a harmonic mean of 8.87.", "The mean plasma frequency is 2.92 eV for the majority spin and 3.97 eV for the minority spin, which add in squares. In these sums the two spins have 0.10 and 0.85 states per eV and atom, with root-mean-square velocities of 7.04 and 3.22 × 10⁵ m/s. With one relaxation time, the current's spin polarisation is 30%, in favour of the minority spin."]}, "run_times": {"this_property": ["r²SCAN single point with band energies, 3 runs (4 atoms, 4,096 k-points, spin-polarised): from 7 s (bands at 135 k-points) to 10 s (bands at 320 k-points) on 16 vCPUs (AMD EPYC), summing to 27 s.", "BoltzTraP2, band interpolation and Boltzmann transport, 2 runs (4 atoms, 11 bands): 10 s (135 irreducible k-points) and 11 s (315 irreducible k-points) on 4 vCPUs (AMD EPYC).", "Together these used 8.6 vCPU-minutes."]}}